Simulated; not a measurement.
{"formula": "Cu2AlBSe4", "space_group": "I-4", "property": "Seebeck coefficient against doping and temperature", "of": {"carriers": "electrons"}, "method": {"name": "Boltzmann equation at a constant relaxation time, on r²SCAN's bands with spin–orbit coupling", "program": "The DFT code and BoltzTraP2 26.3.1"}, "notes": ["BoltzTraP2 interpolated the bands from 282 k-points that symmetry leaves distinct, and misses further points near the edges by about 1 meV.", "Each mass is that of one parabolic band with as many electrons and the same conductivity or Seebeck coefficient.", "The values without an axis are for grains of all orientations side by side.", "While one sign of carrier conducts, the coefficient depends on how the relaxation time changes with energy, and not on its length. The second set of values has scattering in proportion to the density of states, which in doped crystals missed measurements by more, nearly always falling short, and sometimes had the wrong sign.", "Doping only moves the Fermi level in the static crystal's bands, which is crude at 10²¹ per cm³. Phonon drag and polarons are left out, and whether the crystal can be so doped or so heated isn't calculated.", "The remaining notes are on the crystal's structure and ground state.", "r²SCAN puts Cu's and Ag's filled d levels too high, so such a compound's gap is typically 0.6 to 1.1 eV too narrow, and can close."], "caution": "Some of these results are doubtful; see the notes after them.", "values": {"net_doping_per_cm3": [1e+18, 1e+19, 1e+20, 1e+21], "seebeck_coefficient_microvolt_per_K": {"300 K": [-279, -139, -104, -57], "600 K": [-488, -312, -198, -104], "900 K": [-634, -441, -274, -140]}, "seebeck_coefficient_with_scattering_by_density_of_states_microvolt_per_K": {"300 K": [-202, -32, 2, -14], "600 K": [-322, -136, -15, -7], "900 K": [-428, -234, -71, -13]}, "seebeck_coefficient_by_axis_microvolt_per_K": {"a": {"300 K": [-284, -146, -104, -54], "600 K": [-493, -316, -196, -104], "900 K": [-635, -442, -274, -142]}, "c": {"300 K": [-271, -126, -104, -62], "600 K": [-477, -303, -203, -104], "900 K": [-630, -438, -275, -134]}}, "conductivity_over_relaxation_time_1e18_per_ohm_m_s": {"300 K": [0.15, 1.2, 7.6, 50], "600 K": [0.092, 0.85, 6.7, 47], "900 K": [0.063, 0.62, 5.5, 42]}, "conductivity_over_relaxation_time_by_axis_1e18_per_ohm_m_s": {"a": {"300 K": [0.14, 1.2, 8.2, 50], "600 K": [0.094, 0.88, 7.1, 47], "900 K": [0.065, 0.64, 5.8, 43]}, "c": {"300 K": [0.15, 1.2, 6.4, 50], "600 K": [0.087, 0.79, 5.9, 45], "900 K": [0.058, 0.57, 5.1, 39]}}, "undoped_seebeck_coefficient_microvolt_per_K": {"900 K": -616}, "undoped_seebeck_coefficient_with_scattering_by_density_of_states_microvolt_per_K": {"900 K": -952}, "undoped_seebeck_coefficient_by_axis_microvolt_per_K": {"a": {"900 K": -648}, "c": {"900 K": -549}}, "undoped_conductivity_over_relaxation_time_1e18_per_ohm_m_s": {"900 K": 8.5e-05}, "undoped_conductivity_over_relaxation_time_by_axis_1e18_per_ohm_m_s": {"a": {"900 K": 8.7e-05}, "c": {"900 K": 8.2e-05}}, "undoped_carriers_of_each_sign_per_cm3": {"900 K": 1000000000000000.0}, "fermi_level_above_the_conduction_band_bottom_eV": {"300 K": [-0.01, 0.07, 0.2, 0.37], "600 K": [-0.12, 0.0, 0.15, 0.35], "900 K": [-0.29, -0.11, 0.08, 0.32]}, "conductivity_mass_in_electron_masses": {"300 K": [0.19, 0.24, 0.37, 0.56], "600 K": [0.31, 0.33, 0.42, 0.61], "900 K": [0.45, 0.46, 0.51, 0.68]}, "seebeck_mass_in_electron_masses": {"300 K": [0.19, 0.26, 0.81, 1.9], "600 K": [0.48, 0.56, 1.0, 1.9], "900 K": [0.99, 1.0, 1.3, 1.8]}, "highest_power_factor_over_relaxation_time_1e10_W_per_m_K2_s": {"300 K": 17, "600 K": 51, "900 K": 81}, "doping_at_that_power_factor_per_cm3": {"300 K": 7e+20, "600 K": 9e+20, "900 K": 1e+21}, "seebeck_coefficient_at_that_power_factor_microvolt_per_K": {"300 K": -66, "600 K": -108, "900 K": -140}, "with_a_coefficient_of_at_least_100_microvolt_per_K": {"highest_power_factor_over_relaxation_time_1e10_W_per_m_K2_s": {"300 K": 9.0}, "doping_at_that_power_factor_per_cm3": {"300 K": 1e+20}, "seebeck_coefficient_at_that_power_factor_microvolt_per_K": {"300 K": -100}}, "gap_of_these_bands_eV": 1.8}, "structure": {"cell": {"a": 5.424, "c": 10.442}, "sites": [["Cu", "2a", 0, 0, 0], ["Cu", "2c", 0, 0.5, 0.25], ["Al", "2b", 0, 0, 0.5], ["B", "2d", 0, 0.5, 0.75], ["Se", "8g", 0.222, 0.2754, 0.8645]], "relaxed_in": "r²SCAN", "starting_structure": "a calculated one from the Open Quantum Materials Database"}, "ground_state": {"method": "r²SCAN", "program": "dft", "energy_above_hull_meV_per_atom": 35, "magnetic_order": "none"}, "notes_on_the_results": {"notes": ["The bands have a gap of 1.80 eV, against a gap of 1.83 eV without spin–orbit coupling.", "Within 0.3 eV of their bottom, the conduction bands have minima at Γ (one valley), at Γ (one valley, 0.11 eV higher), at the zone-boundary point k = (0.5, 0.5, 0) (2 valleys, 0.19 eV higher) and at a point near k = (0.17, 0.05, 1) (4 valleys, 0.28 eV higher). Here k is in the reciprocal axes of the conventional cell. Valleys with a barrier of under 15 meV between them count as one.", "The undoped values hang on the gap, and the coefficient above all on the assumption that electrons and holes have the same relaxation time. At 900 K they hold only for a perfect crystal, since a real one's defects can outnumber so few carriers. At 900 K the coefficient can be tens of μV/K off, since the sums count no state over 18 kT from the Fermi level. At 300 and 600 K the gap is too wide for the sums to give them.", "The highest power factor is sought among the dopings of 10¹⁷ to 10²¹ per cm³ that give the coefficient the carriers' own sign, and leave the Fermi level within 0.5 eV of the gap. At 900 K it is still rising at one of those limits. At 300 K its coefficient is under 100 μV/K in size, so the carriers' own conduction of heat would leave a poor thermoelectric."], "on_the_method": {"known_error": "In our only tests with gaps over 1 eV in r²SCAN, on three oxides and TiCoSb, whose gaps reach 2.2 eV, it fell short of all 14 measured coefficients, typically by a third."}}, "run_times": {"this_property": ["r²SCAN+SOC single point with band energies, 3 runs (8 atoms, 75 k-points): from 15 s (bands at 39 k-points) to 42 s (bands at 151 k-points) on 16 vCPUs (AMD EPYC), summing to 90 s.", "r²SCAN+SOC single point with band energies (8 atoms, 75 k-points, bands at 3 k-points): 23 s on 4 vCPUs (AMD EPYC).", "BoltzTraP2, band interpolation and Boltzmann transport (8 atoms, 18 bands, 282 irreducible k-points): 25 s on 4 vCPUs (AMD EPYC).", "BoltzTraP2, band interpolation and search for valleys (8 atoms, 18 bands, 282 irreducible k-points): 22 s on 4 vCPUs (AMD EPYC).", "Together these used 29 vCPU-minutes."]}}